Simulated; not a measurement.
{"formula": "La3ZnSn3", "space_group": "C2/m", "property": "relaxed structure and formation energy", "method": {"name": "r²SCAN", "program": "dft", "known_error": "On alloys and other crystals with few anions or none in our tests, it missed measured formation enthalpies by 0.05 eV per atom and volumes by 1.5% on average. Its competing phases and elements may have used any of our builds. Put on one zero, their energies agreed within 0.13 meV per atom in nine of ten, but about one magnetic run in fifty ended in another state."}, "notes": ["A learned potential took the relaxation's first steps, and DFT finished it. No distortion of lower symmetry was looked for, except any that an order of spins or orbitals brings, so the crystal may be unstable against one.", "The values with spin–orbit coupling rest on a further run, with no atom moved and the spins started along c. All the others leave it out.", "The hull is built from a list of measured and predicted phases of these elements, in the same method. Most of those were relaxed by a learned potential and then loosely by DFT, which in a few left the potential's cell as it was.", "The states at the Fermi level are averaged over about 0.1 eV.", "A label such as La1 counts that element's sites, in the structure's order.", "The formation energy is relative to double hcp La, hcp Zn and grey Sn.", "Our list of phases has no other structure of this formula, so none was compared.", "r²SCAN puts grey tin, the reference for Sn, about 0.1 eV per atom too far below white tin, the metal (against the real difference in Mehl et al., arXiv:2010.07168). So a metal's formation energy can be about 0.1 eV too high for each Sn atom, as our fit to measured intermetallics also finds, with a wide scatter. That changes its energy above the hull only where elemental Sn is a competing phase."], "caution": "Some of these results are doubtful; see the notes after them.", "structure": {"cell": {"a": 11.995, "b": 4.675, "c": 15.487, "beta": 108.88}, "sites": [["La", "4i", 0.0254, 0, 0.3851], ["La", "4i", 0.0998, 0, 0.9191], ["La", "4i", 0.2411, 0, 0.2303], ["Zn", "4i", 0.2751, 0, 0.6101], ["Sn", "4i", 0.3475, 0, 0.4519], ["Sn", "4i", 0.3772, 0, 0.9239], ["Sn", "4i", 0.4741, 0, 0.7662]], "relaxed_in": "r²SCAN", "before_relaxation": {"source": "a calculated one from the Alexandria database", "space_group": "C2/m", "cell": {"a": 11.96, "b": 4.69, "c": 15.469, "beta": 108.72}, "sites": [["La", "4i", 0.0247, 0, 0.3852], ["La", "4i", 0.1, 0, 0.9197], ["La", "4i", 0.2384, 0, 0.2297], ["Zn", "4i", 0.2757, 0, 0.6116], ["Sn", "4i", 0.3488, 0, 0.452], ["Sn", "4i", 0.3772, 0, 0.9238], ["Sn", "4i", 0.4783, 0, 0.7665]]}}, "values": {"formation_energy_eV_per_atom": -0.808, "energy_above_hull_meV_per_atom": 48, "cohesive_energy_eV_per_atom": 4.1, "band_gap_eV": 0.0, "states_at_fermi_level_per_eV_per_atom": 0.61, "unenhanced_sommerfeld_coefficient_mJ_per_K2_per_mol_of_atoms": 1.44, "density_g_per_cm3": 6.78, "volume_Å3_per_atom": 29.35, "magnetic_order": "ferromagnetic", "kind_of_order_is_decided_in_this_method": false, "net_moment_μB_per_formula_unit": 0.51, "formation_energy_with_spin_orbit_eV_per_atom": -0.811, "band_gap_with_spin_orbit_eV": 0.0, "states_at_fermi_level_with_spin_orbit_per_eV_per_atom": 0.61, "dimensions_of_bonding": 3, "is_polar": false, "nearest_neighbours_Å": {"Zn–Sn": 2.76, "Sn–Sn": 3.03, "La–Sn": 3.25}, "neighbours": {"La1": "7 Sn at 3.31 to 3.66 Å, 4 Zn (2 at 3.33, 1 at 3.63 and 1 at 3.79 Å) and 4 La (1 at 3.80, 1 at 4.06 and 2 at 4.19 Å)", "La2": "7 Sn (1 at 3.30, 4 at 3.32 and 2 at 3.57 Å) and 4 La (1 at 3.98, 1 at 3.99 and 2 at 4.16 Å)", "La3": "6 Sn at 3.25 to 3.50 Å, 2 Zn at 3.45 Å and 6 La at 3.99 to 4.19 Å", "Zn": "4 Sn (2 at 2.76, 1 at 2.80 and 1 at 2.85 Å) and 5 La (2 at 3.33, 2 at 3.45 and 1 at 3.63 Å)", "Sn1": "3 Zn (2 at 2.76 and 1 at 2.85 Å), 6 La at 3.25 to 3.66 Å and 1 Sn at 3.48 Å", "Sn2": "2 Sn at 3.03 and 3.12 Å and 7 La at 3.30 to 3.57 Å", "Sn3": "1 Zn at 2.80 Å, 1 Sn at 3.03 Å and 7 La at 3.31 to 3.50 Å"}, "lowest_mixture_of_other_formulas": [{"formula": "LaSn", "space_group": "Cmcm", "share_of_atoms": 0.571, "formation_energy_eV_per_atom": -0.919, "structure_is_from": "the Materials Project"}, {"formula": "LaZnSn", "space_group": "P6_3/mmc", "share_of_atoms": 0.429, "formation_energy_eV_per_atom": -0.77, "structure_is_from": "the Materials Project"}], "energy_above_that_mixture_meV_per_atom": 48}, "notes_on_the_results": {"notes": ["The magnetic order is undecided, since a rougher run with opposed spins, which are slight within the atomic spheres, ended near or below parallel spins and wasn't followed up. DFT often gives a metal weak moments that the real one lacks, so this one's may not be real."]}, "run_times": {"relaxation_and_ground_state": ["The learned potential PET-MAD, first guess at the structure, which DFT may not use (14 atoms): 15 s on 4 vCPUs (AMD EPYC).", "r²SCAN single point (14 atoms, 25 k-points, spin-polarised): 33 s on 4 vCPUs (AMD EPYC).", "r²SCAN single point, 12 runs: from 9 s (14 atoms, 108 k-points, light settings) to 68 s (14 atoms, 288 k-points, spin-polarised) on 16 vCPUs (AMD EPYC), summing to 6.3 min.", "r²SCAN relaxation, 2 runs (14 atoms, 120 k-points): 31 s (7 steps) and 1.8 min (spin-polarised, 6 steps) on 16 vCPUs (AMD EPYC).", "r²SCAN single point with band energies (14 atoms, 288 k-points, bands at 168 k-points, spin-polarised): 2.0 min on 16 vCPUs (AMD EPYC).", "r²SCAN single point with density of states (14 atoms, 54 k-points, 432-point k-mesh for the density of states, spin-polarised): 52 s on 16 vCPUs (AMD EPYC).", "r²SCAN+SOC single point with density of states (14 atoms, 54 k-points, 432-point k-mesh for the density of states): 2.7 min on 16 vCPUs (AMD EPYC).", "Together these used 3.8 vCPU-hours."]}}